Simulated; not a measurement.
{"fragment": "Br2", "formula": "Br2", "face": "hexagonal MoSi₂(10-11)", "about": "Part of a network of reactions for the thermal atomic layer deposition of MoSi2 on itself. The slab was cut from the crystal at rev-vdW-DF2's lattice (a = 4.612, c = 6.600 Å), and is 6.8 Å thick, with its lowest 45% of atoms held and Si outermost. In rev-vdW-DF2 it had the lowest surface energy, by only 0.7%, of 24 endings of 6 low-index faces that aren't polar, each in its smallest cell, at chemical potentials midway between those of the film's equilibria with its two neighbouring solids. In rev-vdW-DF2's tests of this slab with Cl, CO and an adatom, a finer k-mesh than the energies' moved an energy of adsorption by up to 0.02 eV (1.5%), a wider cell (where the site was the same) by 0.02 eV (1.3%), and more held layers by 0.03 eV (2.0%), where the percentages are of those energies' mean size. The solid MoSi2 of a cycle's reactions is the usual form, against which this one's static energy is +0.028 eV an atom in rev-vdW-DF2. The film is taken to be this form of the crystal, though it may grow in another, or be amorphous.", "method": "Plane-wave PAW DFT. rev-vdW-DF2 made the structures and vibrations, from starts that learned potentials proposed, and r²SCAN+rVV10, optB88-vdW and RPBE are single points on those structures. optB88-vdW is close kin to rev-vdW-DF2, so their agreement shows little, and RPBE has no dispersion, so it binds large fragments too weakly. A star marks what is adsorbed. Each fragment is alone in its cell on a clean face, where a film that grows is crowded and rough. Energies are electronic, with no zero-point energy unless they say so. The slab is Mo18Si42, with its lowest 27 atoms held, in a cell of 1.07 nm² by 25 Å, with a dipole correction. Its k-mesh is 2×2 shifted for structures and 3×3 for energies, which are extrapolated from a Gaussian smearing of 0.2 eV. Each energy had a search for lower electronic states. rev-vdW-DF2's also tested for a magnet, and the other methods have spin only where it found one. Free molecules and solids were relaxed in rev-vdW-DF2 too, in cells and meshes of their own, and each method has one cutoff for them and the slab. Atoms count as bonded within 1.22 times the sum of their covalent radii plus 0.1 Å, and hollows of different stacking aren't told apart. Wavenumbers are with the slab held still, so by the reduced mass the stretch of a bond to one of its atoms is too low, by up to about half where that atom is much the lighter.", "search": "The learned potential PET-MAD relaxed 40 starts, which were made by docking it at random sites. It then tried 16 changes to the lowest. Another learned potential relaxed 48 more starts. DFT relaxed 4 of the proposed structures.", "known_errors": ["Against 9 binding energies of H, O and small molecules on Ru, Rh and Ir, derived from measurements, the mean absolute error was 0.33 eV (29% of the mean size) in rev-vdW-DF2, 0.49 (43%) in r²SCAN+rVV10, 0.33 (29%) in optB88-vdW and 0.29 (25%) in RPBE. In rev-vdW-DF2, all of them were too strong. RPBE's error is mostly that of NH₃ and two alkanes, which it binds too weakly or not at all. In rev-vdW-DF2, 7 differences between them of over 0.2 eV (0.61 on average) were 25% off, and 100% had the right sign. So rev-vdW-DF2 missed our pass mark (0.2 eV and 25%, with differences under 50% off and 85% right in sign). Trends between faces are barely tested. No measured case had a halogen, a precursor or a large ligand, or was on Mo or a compound.", "A random 75 early fragments were searched again, about three times as hard and from another seed. In rev-vdW-DF2 that found a state over 0.1 eV lower (3% of a mean formation energy) in 6 of them, by at most 0.8 eV. The larger ones among them had had about 50 to 65 starts on PET-MAD, where later ones have 112."], "first_starts_that_became_something_else_on_PET-MAD": {"2 Br*": 39}, "outcome": "No minimum was found in which it stays whole. In rev-vdW-DF2 the lowest of its starts relaxed to 2 Br*.", "run_times": ["a search for a fragment's poses with the learned potential PET-MAD (62 atoms): 126 s on 16 vCPUs (Intel Xeon).", "relaxations with a learned potential, and not DFT (62 atoms): 9 s on one shared H100.", "rev-vdW-DF2 relaxation of a slab, 5 runs (60 to 62 atoms): 35 to 848 s each on 16 vCPUs (AMD EPYC, Intel Xeon).", "rev-vdW-DF2 single point on a slab, with a search for lower electronic states, 2 runs (60 atoms): 21 to 159 s each on 16 vCPUs (AMD EPYC, Intel Xeon).", "r²SCAN+rVV10 single point on a slab, with a search for lower electronic states (60 atoms): 94 s on 16 vCPUs (Intel Xeon).", "optB88-vdW single point on a slab, with a search for lower electronic states (60 atoms): 38 s on 16 vCPUs (Intel Xeon).", "RPBE single point on a slab, with a search for lower electronic states (60 atoms): 33 s on 16 vCPUs (Intel Xeon)."]}